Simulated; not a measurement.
{"series": "surface segregation, as the strain changes (dopant: In; its sublattice: cation sites; crystal: GaAs; face: (001)-c(4×4)β; cover: none)", "what_changes": "the strain", "about": "These values are gathered from the members' own records, and the series may have further members that aren't given here. A pair of members is compared in the methods that have both. The methods disagree on it if two put it in opposite orders, each by more than any stated margin, and it's otherwise too close to tell if one is within that margin. Signs are counted likewise. A percentage is null where the mean size is within the margin. Agreement between methods doesn't show that they're right.", "quantities": [{"quantity": "the segregation energy from a deep layer to the lowest site in the outermost layer of the atoms that it replaces, with any cover left in place, in eV", "methods_and_checks": ["Plane-wave PAW DFT on slabs in the DFT code, with no zero-point terms. The structures were relaxed with r²SCAN+rVV10, and any other method is a single point on those. This sort of step missed our check against measurements. Against 6 measured segregation enthalpies on Si(001) and Ge(001), r²SCAN+rVV10 was off by 0.29 eV on average (53% of their mean size), and too low in 4. On the same structures the error was 0.30 eV (53%) in HSE06-D3(BJ), 0.26 eV (47%) in rev-vdW-DF2, 0.28 eV (51%) in RPBE. Of 9 differences over 0.3 eV between those cases, r²SCAN+rVV10 had the right sign in 8, and was off by 0.39 eV (72%) on average. The references are all one laboratory's, from growth that may not have reached equilibrium, and no compound was checked. RPBE has no dispersion term, so can put a state that dispersion binds, as it does a large adsorbed molecule, far too high. The methods' agreement is therefore also counted without it. "], "members": [{"member": "strained by −3.0% in its plane", "r²SCAN+rVV10": -0.25, "HSE06-D3(BJ)": -0.25, "rev-vdW-DF2": -0.21, "RPBE": -0.21}, {"member": "none", "r²SCAN+rVV10": -0.26, "HSE06-D3(BJ)": -0.25, "rev-vdW-DF2": -0.22, "RPBE": -0.22, "ωB97M-V": -0.26}, {"member": "strained by +3.0% in its plane", "r²SCAN+rVV10": -0.26, "HSE06-D3(BJ)": -0.26, "rev-vdW-DF2": -0.22, "RPBE": -0.23, "ωB97M-V": -0.27}], "agreement": {"margin": 0.03, "all methods but RPBE": {"on_each_member's_sign": {"agree": 3, "disagree": 0}, "on_each_pair's_order": {"agree": 0, "disagree": 0, "too_close_to_tell": 3}}, "all methods": {"on_each_member's_sign": {"agree": 3, "disagree": 0}, "on_each_pair's_order": {"agree": 0, "disagree": 0, "too_close_to_tell": 3}}, "HSE06-D3(BJ) against r²SCAN+rVV10": {"on_each_member's_sign": {"agree": 3, "disagree": 0}, "on_each_pair's_order": {"agree": 0, "disagree": 0, "too_close_to_tell": 3}, "mean_difference": 0.00333, "mean_absolute_difference_as_percent_of_the_mean_size": 1.3, "mean_absolute_difference_in_changes_between_members_as_percent_of_their_mean_size": null}, "rev-vdW-DF2 against r²SCAN+rVV10": {"on_each_member's_sign": {"agree": 3, "disagree": 0}, "on_each_pair's_order": {"agree": 0, "disagree": 0, "too_close_to_tell": 3}, "mean_difference": 0.04, "mean_absolute_difference_as_percent_of_the_mean_size": 15.6, "mean_absolute_difference_in_changes_between_members_as_percent_of_their_mean_size": null}, "ωB97M-V against r²SCAN+rVV10": {"on_each_member's_sign": {"agree": 2, "disagree": 0}, "on_each_pair's_order": {"agree": 0, "disagree": 0, "too_close_to_tell": 1}, "mean_difference": -0.005, "mean_absolute_difference_as_percent_of_the_mean_size": 1.9, "mean_absolute_difference_in_changes_between_members_as_percent_of_their_mean_size": null}, "RPBE against r²SCAN+rVV10": {"on_each_member's_sign": {"agree": 3, "disagree": 0}, "on_each_pair's_order": {"agree": 0, "disagree": 0, "too_close_to_tell": 3}, "mean_difference": 0.0367, "mean_absolute_difference_as_percent_of_the_mean_size": 14.3, "mean_absolute_difference_in_changes_between_members_as_percent_of_their_mean_size": null}}}, {"quantity": "the segregation energy from a deep layer to the lowest site in the second outermost layer of the atoms that it replaces, with any cover left in place, in eV", "methods_and_checks": ["Plane-wave PAW DFT on slabs in the DFT code, with no zero-point terms. The structures were relaxed with r²SCAN+rVV10, and any other method is a single point on those. This sort of step missed our check against measurements. Against 6 measured segregation enthalpies on Si(001) and Ge(001), r²SCAN+rVV10 was off by 0.29 eV on average (53% of their mean size), and too low in 4. On the same structures the error was 0.30 eV (53%) in HSE06-D3(BJ), 0.26 eV (47%) in rev-vdW-DF2, 0.28 eV (51%) in RPBE. Of 9 differences over 0.3 eV between those cases, r²SCAN+rVV10 had the right sign in 8, and was off by 0.39 eV (72%) on average. The references are all one laboratory's, from growth that may not have reached equilibrium, and no compound was checked. RPBE has no dispersion term, so can put a state that dispersion binds, as it does a large adsorbed molecule, far too high. The methods' agreement is therefore also counted without it. "], "members": [{"member": "strained by −3.0% in its plane", "r²SCAN+rVV10": -0.05, "HSE06-D3(BJ)": -0.05, "rev-vdW-DF2": -0.04, "RPBE": -0.05}, {"member": "none", "r²SCAN+rVV10": -0.05, "HSE06-D3(BJ)": -0.04, "rev-vdW-DF2": -0.03, "RPBE": -0.03, "ωB97M-V": -0.05}, {"member": "strained by +3.0% in its plane", "r²SCAN+rVV10": -0.06, "HSE06-D3(BJ)": -0.05, "rev-vdW-DF2": -0.04, "RPBE": -0.04, "ωB97M-V": -0.06}], "agreement": {"margin": 0.03, "all methods but RPBE": {"on_each_member's_sign": {"agree": 2, "disagree": 0, "too_close_to_tell": 1}, "on_each_pair's_order": {"agree": 0, "disagree": 0, "too_close_to_tell": 3}}, "all methods": {"on_each_member's_sign": {"agree": 2, "disagree": 0, "too_close_to_tell": 1}, "on_each_pair's_order": {"agree": 0, "disagree": 0, "too_close_to_tell": 3}}, "HSE06-D3(BJ) against r²SCAN+rVV10": {"on_each_member's_sign": {"agree": 3, "disagree": 0}, "on_each_pair's_order": {"agree": 0, "disagree": 0, "too_close_to_tell": 3}, "mean_difference": 0.00667, "mean_absolute_difference_as_percent_of_the_mean_size": 12.5, "mean_absolute_difference_in_changes_between_members_as_percent_of_their_mean_size": null}, "rev-vdW-DF2 against r²SCAN+rVV10": {"on_each_member's_sign": {"agree": 2, "disagree": 0, "too_close_to_tell": 1}, "on_each_pair's_order": {"agree": 0, "disagree": 0, "too_close_to_tell": 3}, "mean_difference": 0.0167, "mean_absolute_difference_as_percent_of_the_mean_size": 31.2, "mean_absolute_difference_in_changes_between_members_as_percent_of_their_mean_size": null}, "ωB97M-V against r²SCAN+rVV10": {"on_each_member's_sign": {"agree": 2, "disagree": 0}, "on_each_pair's_order": {"agree": 0, "disagree": 0, "too_close_to_tell": 1}, "mean_difference": 0.0, "mean_absolute_difference_as_percent_of_the_mean_size": 0.0, "mean_absolute_difference_in_changes_between_members_as_percent_of_their_mean_size": null}, "RPBE against r²SCAN+rVV10": {"on_each_member's_sign": {"agree": 2, "disagree": 0, "too_close_to_tell": 1}, "on_each_pair's_order": {"agree": 0, "disagree": 0, "too_close_to_tell": 3}, "mean_difference": 0.0133, "mean_absolute_difference_as_percent_of_the_mean_size": 25.0, "mean_absolute_difference_in_changes_between_members_as_percent_of_their_mean_size": null}}}]}